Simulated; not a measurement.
{"formula": "Ge", "space_group": "P6_3/mmc", "property": "point defect", "of": {"defect": "Ga on Ge's site"}, "method": {"name": "HSE06 supercell at one k-point, with the atoms held where r²SCAN left them after a search in PBEsol, and corrected for its size", "program": "VASP 6.6.1, with our DFT code for the band gap and the permittivities, and pydefect 0.10.1 for the correction"}, "notes": ["Only the nearest neighbours are listed, so longer bonds may be left out.", "A shallow level's depth isn't the hybrid's own, since the model takes its mass and permittivity from the study in r²SCAN."], "caution": "Some of these results are doubtful; see the notes after them.", "structure": {"cell": {"a": 3.996, "c": 6.603}, "sites": [["Ge", "4f", "1/3", "2/3", 0.063]], "relaxed_in": "r²SCAN", "starting_structure": "a calculated one from the Materials Project"}, "values": {"host_band_gap_eV": 0.39, "stable_charges": [0, -1], "transition_levels": [{"charges": "0/-1", "above_valence_band_eV": 0.02, "below_conduction_band_eV": 0.37, "kind": "shallow acceptor"}]}, "measured": ["Measured on Ge (diamond, Fd-3m): defect level above the valence band 0.011 eV (for Ga, acceptor).", "Measured on Ge (Fd-3m): defect level above the valence band 10.8 meV, or 0.0108 eV (for Ga, acceptor, ground state).", "Measured on Ge (diamond, Fd-3m): defect level above the valence band 0.0108 eV (for Ga, acceptor).", "Measured on Ge (Fd-3m): defect level above the valence band 11 meV (for Ga, acceptor, approximate).", "Measured on Ge (Fd-3m): defect level above the valence band 11.32 meV (for Ga, acceptor, ionization energy)."], "ground_state": {"method": "r²SCAN", "program": "our DFT code", "energy_above_hull_meV_per_atom": 16, "magnetic_order": "none"}, "notes_on_the_results": {"notes": ["Charges from +1 to −1 were calculated, in a supercell of 48 atoms whose images lie 10.4 Å apart. There, at one mean-value k-point, away from Γ, VASP relaxed six defect structures with PBEsol, and then, with r²SCAN, the best at each charge that the defect held. A relaxation stops, often at its first step in the second functional, once it is predicted to gain under 4 meV more in the first or 8 meV in the second, and that gain is counted. One that runs out of steps may have up to 50 meV left. The size correction (after Kumagai and Oba) uses a static permittivity of 13.9 to 15.6 by axis, from our DFT code's perturbation theory with r²SCAN. That functional gives this crystal a direct gap of only 0.10 eV, so the permittivity is a rough one, from a coarse k-mesh that avoids the points of high symmetry.", "VASP then ran HSE06 on two of the defect's structures and on the perfect cell, with the atoms held. Those are the states that were stable in r²SCAN or might become so, and the hybrid hasn't tested any other charge. The valence-band top is the perfect cell's highest level, moved by r²SCAN's step from its k-point to the true top, and the gap of 0.4 eV is HSE06's by our DFT code.", "As the Fermi level rises through the gap, the defect's charge goes from 0 to −1. (0/−1) is shallow: no deeper state of its hole was found, and a hydrogen-like model with a calculated band mass of 0.28 free-electron masses binds it by roughly 0.018 eV. No positive state was found to be stable in the gap.", "Counting from the valence-band top, the study from r²SCAN's energies, in the same gap, has (0/−1) shallow, about 0.018 eV from the valence-band top by a hydrogen-like model.", "At a charge of −1, it has 4 Ge at 2.43 Å, where Ge had 4 Ge at 2.46 Å.", "In HSE06 some of the charge is in a band at a charge of 0, so that state is left out.", "These further numbers aren't settled. A state at a charge of 0 isn't counted, since some of the charge is in a band. If it is counted, then by HSE06's own states, at 0 and −1, (0/−1) lies 0.18 eV inside the valence band. The energy of so spread a hole depends on the cell. At its one k-point, the perfect crystal's highest filled level lies 0.54 eV below the valence-band top, and the hole gains up to 0.12 eV by exchange with itself.", "The remaining notes are on the crystal's structure and ground state.", "Another structure of this formula, a measured one (COD 9011999) in space group Fd-3m, lies 15 meV per atom below the crystal.", "In r²SCAN, a gap as narrow as this crystal's is often half the real one, or less."]}, "run_times": {"this_property": ["Our DFT code, r²SCAN single point, 2 runs (4 atoms): 5 s (144 k-points) and 12 s (2,890 k-points) on 4 vCPUs (AMD EPYC).", "Our DFT code, HSE06 single point with band energies, 3 runs (4 atoms, 196 k-points): from 17 s (bands at 1 k-point) to 19 s (bands at 3 k-points) on 16 vCPUs (AMD EPYC), summing to 55 s.", "Our DFT code, r²SCAN single point with band energies (4 atoms, 320 k-points, bands at 4 k-points): 4 s on 4 vCPUs (AMD EPYC).", "Our DFT code, r²SCAN DFPT permittivity and Born charges with their ground state (4 atoms, 144 k-points): 2.2 min on 4 vCPUs (AMD EPYC).", "Our DFT code, r²SCAN DFPT Γ-point phonons with their ground state (4 atoms, 144 k-points): 3.0 min on 4 vCPUs (AMD EPYC).", "pydefect, finite-size charge corrections, 6 runs: 2 to 3 s each on 4 vCPUs (AMD EPYC), summing to 13 s.", "Its runs, timed or not, include those on the perfect crystal, and the semilocal search for the defect's structures."]}}